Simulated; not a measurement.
{"formula": "AlN", "space_group": "P6_3mc", "property": "an insulator's gap by GW with its levels iterated, and r²SCAN's screening held", "method": {"name": "evGW₀, starting from the crystal as relaxed in r²SCAN", "program": "VASP 6.6.1; our DFT code", "as_run": ["evGW₀, by VASP on top of our DFT code's G₀W₀, on the structure that r²SCAN relaxed in our DFT code, without spin–orbit coupling or phonons. The levels in G are iterated, while the orbitals and the screening stay r²SCAN's."], "by_quantity": ["band gap, least direct gap: evGW₀"], "in_general": "The quasiparticle levels are put back into the Green's function until they reproduce themselves, while the orbitals and the screening stay r²SCAN's. That suits s and p semiconductors, and fails where r²SCAN's bands are poor. Spin–orbit coupling and phonons are left out. On nine simple solids it missed measured gaps, with phonons' effect removed, by 0.1 eV on average and 0.4 at worst. Our DFT code calculates the first step and VASP the further cycles. Our own scripts extrapolate the first step in plane waves and k-points, add the cycles' change, and interpolate onto denser bands."}, "notes": ["evGW₀, by VASP on top of our DFT code's G₀W₀, on the structure that r²SCAN relaxed in our DFT code, without spin–orbit coupling or phonons. The levels in G are iterated, while the orbitals and the screening stay r²SCAN's.", "Convergence: the first step is our DFT code's, extrapolated in its k-mesh and basis. What the cycles add to it is VASP's, on 75 k-points with the screening cut off at 100 eV. The numerical error is about ±0.08 eV, its largest part from the first step's extrapolations."], "structure": {"cell": {"a": 3.107, "c": 4.978}, "sites": [["Al", "2b", "1/3", "2/3", 0], ["N", "2b", "1/3", "2/3", 0.3816]], "relaxed_in": "r²SCAN", "starting_structure": "a measured one from the Crystallography Open Database"}, "values": {"band_gap_by_evGW₀_in_eV": 6.56, "least_direct_gap_by_evGW₀_in_eV": 6.56}, "notes_on_the_results": {"notes": ["Band gap by evGW₀: 6.56 eV, direct, at Γ.", "Between the two edge states r²SCAN gives a gap of 4.88 eV, one step of GW from it gives 6.36 and evGW₀ gives 6.56.", "One step keeps only the share Z of the correction, 0.80 at the top and 0.83 at the bottom, and iterating the levels restores part of the rest."], "on_the_method": {"caveats": ["The numerical error is about ±0.08 eV, its largest part from the first step's extrapolations."], "uncertainty_of_the_calculation": {"band gap": "0.08 eV"}}}, "run_times": {"this_calculation": ["Our DFT code, G₀W₀@r²SCAN quasiparticle energies with their ground state, 6 runs (4 atoms): from 6 s (18 k-points, 102 bands, 100 eV screening cutoff) to 26 min (18 k-points, 1,405 bands, 600 eV screening cutoff) on 4 vCPUs (Intel Xeon), summing to 41 min.", "Our DFT code, r²SCAN single point with band energies (4 atoms, 320 k-points, bands at 26 k-points): 3 s on 4 vCPUs (Intel Xeon)."]}}